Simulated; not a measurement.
{"formula": "Sr2Rh4Sn3As", "space_group": "P-4m2", "property": "Mössbauer parameters", "of": {"nucleus": "119Sn"}, "method": {"name": "r²SCAN", "program": "dft", "known_error": "In our tests its isomer shifts missed 27 measured ones by 0.12 mm/s on average, and its splittings were typically a quarter off, and too large for tin(II)."}, "notes": ["The parameters are for atoms at rest. Velocities are for the γ ray of 23.87 keV. The splitting has the sign of eQVzz, for the excited level's tabulated quadrupole moment Q of −132 mb (Stone, IAEA, INDC(NDS)-0833, 2021). A site's number counts its element's sites in the structure's order.", "The isomer shift is against CaSnO₃ or SnO₂, from the density at the nucleus by a straight line that is fitted to the measured shifts of 27 sites. How well it ranks similar crystals hasn't been tested.", "Spin–orbit coupling is left out, which can move the gradients at and beside Sn. In our tests it moved some heavy elements' by next to nothing, and Bi's in Bi₂Se₃ by over half."], "values": {"sites": {"Sn1": {"isomer_shift_mm_per_s": 1.85, "quadrupole_splitting_mm_per_s": 0.87, "Vzz_1e21_V_per_m2": -10.5, "asymmetry": 0, "Vzz_axis": "along c"}, "Sn2": {"isomer_shift_mm_per_s": 1.73, "quadrupole_splitting_mm_per_s": 0.53, "Vzz_1e21_V_per_m2": -6.33, "asymmetry": 0.2, "Vzz_axis": "along c (towards a neighbouring Rh)"}}, "mean_isomer_shift_mm_per_s": 1.77}, "structure": {"cell": {"a": 4.535, "c": 10.43}, "sites": [["Sr", "2g", 0, 0.5, 0.254], ["Rh", "1a", 0, 0, 0], ["Rh", "1b", 0.5, 0.5, 0], ["Rh", "2g", 0, 0.5, 0.617], ["Sn", "1c", 0.5, 0.5, 0.5], ["Sn", "2g", 0, 0.5, 0.871], ["As", "1d", 0, 0, 0.5]], "relaxed_in": "r²SCAN", "starting_structure": "a calculated one from the Alexandria database"}, "ground_state": {"method": "r²SCAN", "program": "dft", "energy_above_hull_meV_per_atom": 51, "magnetic_order": "none"}, "notes_on_the_results": {"notes": ["By Löwdin's projections, Sn1's valence shell holds 1.33 s and 2.56 p electrons, of which the p orbital along the axis of Vzz holds 0.98 electrons, and the two across it 0.79 each on average; Sn2's valence shell holds 1.32 s and 2.72 p electrons, of which the p orbital along the axis of Vzz holds 0.95 electrons, and the two across it 0.89 each on average. These counts move charge from anions to cations, so they compare only between sites with like neighbours, and to about 0.03 electron. In our tests an imbalance of under 0.2 electron followed the gradient poorly. In a few test crystals an s electron was worth about +3.6 mm/s of shift, and a p electron −0.4."]}, "run_times": {"this_property": ["r²SCAN single point with electric field gradients (10 atoms, 1,960 k-points): 32 s on 16 vCPUs (AMD EPYC).", "r²SCAN single point with electric field gradients (10 atoms, 864 k-points): 47 s on 4 vCPUs (AMD EPYC).", "r²SCAN single point (10 atoms, 432 k-points): 35 s on 4 vCPUs (AMD EPYC).", "Together these used 14 vCPU-minutes."]}}